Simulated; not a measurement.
{"formula": "EuPd", "space_group": "Cmcm", "property": "plasma frequency and Fermi velocity", "method": {"name": "r²SCAN", "program": "The DFT code and BoltzTraP2 26.3.1", "known_error": "In our tests on 28 metals, its plasma frequencies missed the measured ones by 13% in the median and were mostly too high, most of all in the magnets Fe and FeSn, at 1.7 and 2.6 times the measured."}, "notes": ["BoltzTraP2 interpolated the bands from 3213 irreducible k-points. The sums over the Fermi surface are at 300 K, without spin–orbit coupling. The plasma frequency is Drude's, unscreened. All electrons are taken to have one mean free path λ, which isn't calculated. Correlations that make electrons heavier are left out.", "These are the figures of the magnetic order that is given, and can change much with that order.", "The remaining notes are on the crystal's structure and ground state.", "r²SCAN puts Eu's filled 4f levels too high, which narrows the gap of a compound of divalent Eu or closes it, and its volume can be 5% too small.", "r²SCAN can choose the wrong magnetic order in a metal."], "caution": "The crystal's structure or ground state is in some doubt; see the notes after the results.", "values": {"plasma_frequency_eV": 1.61, "rms_fermi_velocity_1e5_m_per_s": 1.88, "resistivity_times_mean_free_path_1e-16_ohm_m2": 48.9, "lowest_plasma_frequency_eV": 1.49, "highest_plasma_frequency_eV": 1.68, "resistivity_times_mean_free_path_along_best_axis_1e-16_ohm_m2": 38.7, "resistivity_times_mean_free_path_along_worst_axis_1e-16_ohm_m2": 61.8}, "structure": {"cell": {"a": 4.039, "b": 11.107, "c": 4.429}, "sites": [["Eu", "4c", 0, 0.1398, 0.25], ["Pd", "4c", 0, 0.4213, 0.25]], "relaxed_in": "r²SCAN", "starting_structure": "a calculated one from the Materials Project"}, "ground_state": {"method": "r²SCAN", "program": "dft", "energy_above_hull_meV_per_atom": 0, "magnetic_order": "antiferromagnetic", "kind_of_order_is_decided_in_this_method": false}, "notes_on_the_results": {"notes": ["The plasma frequency is 1.68 eV along a, 1.64 along c and 1.49 along b, with a root mean square of 1.61.", "The resistivity times λ is 38.7 × 10⁻¹⁶ Ω m² along c, 51.8 along a and 61.8 along b, with a harmonic mean of 48.9.", "The remaining notes are on the crystal's structure and ground state.", "The magnetic order is undecided, since the lowest states are too close to rank with confidence."]}, "run_times": {"this_property": ["r²SCAN single point with band energies, 17 runs (8 atoms, 1,056 k-points, spin-polarised): from 26 s (bands at 80 k-points) to 53 s (bands at 320 k-points) on 16 vCPUs (AMD EPYC), summing to 11 min.", "BoltzTraP2, band interpolation and Boltzmann transport, 4 runs (8 atoms): from 11 s (34 bands, 80 irreducible k-points) to 22 s (36 bands, 1,188 irreducible k-points) on 4 vCPUs (Intel Xeon), summing to 61 s.", "BoltzTraP2, band interpolation and Boltzmann transport (8 atoms, 36 bands, 3,213 irreducible k-points): 68 s on 32 vCPUs (Intel Xeon).", "Together these used 3.5 vCPU-hours."]}}